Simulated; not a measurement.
{"material": "amorphous Sb₁₁Te₈₉", "family": "selector and phase-change alloys", "design": {"base": "Te", "second": "Sb", "second_percent": 11, "third": null, "third_percent": 0, "fourth": null, "fourth_percent": 0}, "nominal_atomic_percent": {"Sb": 11.0, "Te": 89.0}, "method": "One cell of this glass. A learned potential (a NEP) made a melt of about 100 atoms at 1400 K. The DFT code then cooled it on r²SCAN+rVV10's own forces, from 1200 to 300 K at 14 K/ps under 0.3 GPa, at Γ, with large-core PAW datasets, a cutoff of 300 eV, a smearing of 0.15 eV, steps of 12 fs and a loose convergence of the electrons. It then relaxed the atoms and the volume at 0 K, with its usual datasets. One cell's values scatter about the glass's. The load was chosen to bring six trial glasses near their measured densities when a learned potential cooled them. So fast a quench leaves more disorder than a real glass has, and the composition may really crystallise or unmix. The DFT code calculated the cells in r²SCAN+rVV10 at Γ, without spin. A cell counts as relaxed if no force is over 0.15 eV/Å. A learned potential proposes how the ions follow a strain or a field, and directions in which it slides are pinned. That can leave one cell's modulus a fifth too high. The moduli are Voigt's averages, an upper bound. Neighbours are counted within 0.4 Å of the sum of their covalent radii but not across four-membered rings, and their means are over the atoms. The mean bond length averages each kind of bond's median. The formation energy is from the elements' crystals, in the same build and at the same cutoff but on their own k-meshes, with no correction. The electrons' responses are plain r²SCAN's. ε∞ and the Born charges are by perturbation theory, on a shifted 2×2×2 mesh. The spectrum is the DFT code's, of independent electrons on a 2×2×2 mesh, with the empty bands raised by HSE06's shift. Tauc's line is fitted where α is 100,000 to 400,000 per cm. The index is at 1550 nm, from that spectrum alone. The index leaves out the defects' absorption, below the Tauc gap or under 0.25 eV in r²SCAN. From that cut up to the foot of the range of Tauc's fit, or to 0.2 eV above the cut if that is higher, ε₂ is capped by a curve of Tauc's form, (1 − cut/E)², which is scaled to meet the spectrum there, so that ε₂ falls to zero with no step. That shape is a choice. The cut, and the share of ε₂ that the cap keeps, are the whole glass's. A nearly gapless cell's index can be a fifth from the others'. In plain r²SCAN this cell's gap is 0.47 eV at Γ, but 0.25 eV on the spectrum's mesh, so a gap at Γ overstates its band gap.", "check_against_measurements": "None of these values has been checked against measurements.", "atoms_in_the_cell": {"Sb": 10, "Te": 88}, "density_g_per_cm3": 5.678, "youngs_modulus_gpa": null, "mean_coordination": 2.388, "mean_bond_length_angstrom": 2.853, "formation_energy_ev_per_atom": 0.093, "static_dielectric_constant": 38.907, "refractive_index": 4.916, "tauc_gap_ev": 0.719, "bulk_modulus_gpa": null, "shear_modulus_gpa": null, "electronic_dielectric_constant": 20.03, "hse06_gap_between_levels_at_gamma_ev": 0.68, "failures": [], "structure_relaxed_by_dft": {"cubic_cell_side_angstrom": 15.382, "positions_angstrom": {"Sb": [[15.13, 5.385, 10.986], [10.338, 1.531, 14.52], [8.998, 4.551, 5.926], [7.776, 11.105, 14.236], [8.687, 7.602, 8.546], [4.597, 7.584, 7.861], [6.913, 1.516, 1.472], [11.247, 9.456, 14.603], [13.151, 0.434, 2.828], [9.343, 9.416, 4.828]], "Te": [[9.725, 11.014, 12.135], [9.489, 1.712, 5.989], [11.526, 4.503, 2.04], [13.789, 12.178, 11.143], [11.779, 10.803, 7.441], [13.574, 7.353, 12.647], [11.853, 13.658, 9.929], [15.297, 14.845, 8.408], [12.841, 4.618, 9.576], [7.731, 4.529, 0.435], [0.716, 3.532, 2.555], [15.162, 3.176, 8.552], [5.465, 14.381, 1.621], [7.421, 7.671, 5.978], [10.702, 1.804, 2.459], [0.444, 13.203, 4.542], [12.023, 3.834, 14.527], [6.466, 2.524, 4.086], [4.002, 13.021, 13.489], [10.291, 13.509, 5.167], [5.207, 10.669, 1.231], [9.968, 13.848, 12.006], [7.548, 2.49, 12.501], [5.927, 15.295, 7.239], [15.132, 14.718, 12.317], [14.597, 2.094, 4.568], [4.246, 9.309, 14.383], [5.867, 6.984, 14.726], [7.694, 5.636, 2.99], [2.588, 9.734, 3.371], [10.103, 1.766, 11.635], [0.242, 6.256, 2.983], [11.626, 5.162, 5.099], [12.722, 9.634, 9.762], [12.418, 14.968, 14.522], [2.275, 7.717, 12.0], [5.959, 13.361, 9.903], [5.458, 11.336, 11.9], [0.448, 3.175, 12.636], [3.705, 3.219, 3.745], [13.725, 10.979, 14.821], [6.074, 0.12, 12.481], [1.251, 4.853, 6.745], [3.661, 15.175, 3.601], [3.521, 1.701, 10.162], [9.839, 5.503, 13.703], [7.398, 2.15, 8.222], [11.218, 6.558, 11.435], [3.462, 1.157, 7.471], [4.816, 8.107, 2.889], [1.523, 0.321, 1.731], [1.883, 14.415, 10.518], [7.671, 14.248, 14.437], [3.757, 5.914, 4.543], [13.216, 15.192, 6.211], [11.771, 7.643, 1.575], [8.921, 10.92, 7.911], [8.056, 13.899, 3.481], [2.958, 0.856, 14.816], [2.345, 6.597, 9.324], [8.863, 8.151, 2.224], [14.942, 6.977, 6.201], [14.663, 10.26, 1.919], [5.605, 11.122, 8.17], [8.009, 8.235, 13.413], [9.885, 11.222, 0.904], [0.683, 12.44, 7.171], [11.565, 7.963, 6.016], [11.606, 1.433, 7.765], [2.889, 4.715, 13.013], [4.68, 12.277, 5.843], [13.728, 1.469, 11.097], [1.482, 8.118, 15.164], [1.393, 10.337, 11.131], [15.282, 8.353, 8.948], [14.348, 6.614, 0.458], [2.81, 5.71, 0.215], [6.293, 7.784, 10.096], [9.317, 4.831, 8.765], [6.695, 11.544, 4.093], [14.17, 1.411, 0.367], [1.467, 11.656, 13.585], [5.086, 4.872, 7.242], [5.557, 3.849, 9.859], [13.479, 11.901, 3.786], [1.602, 9.144, 5.819], [4.891, 2.845, 15.375], [9.012, 13.692, 7.58]]}}, "notes_on_the_results": {"why_null": "Values of youngs_modulus_gpa, bulk_modulus_gpa and shear_modulus_gpa that aren't known to be sound are left out."}, "run_times": ["melt and quench on a learned NEP in LAMMPS, and an anneal on PET-MAD-S 1.6, of which only 4 hot melts are used here, 6 runs (97 to 104 atoms): 1,026 to 1,407 s each on 4 vCPUs (AMD EPYC).", "r²SCAN+rVV10 dynamics in the DFT code, for one of a quench's four stages, 16 runs (97 to 104 atoms): 173 to 314 s each on one H100.", "r²SCAN+rVV10 relaxation, 4 runs (97 to 104 atoms): 241 to 562 s each on 8 vCPUs (AMD EPYC, Intel Xeon).", "r²SCAN optical spectrum and HSE06 levels in the DFT code, 4 runs (97 to 104 atoms): 140 to 240 s each on 16 vCPUs (AMD EPYC).", "r²SCAN+rVV10 elastic constants in the DFT code, with the ions' moves proposed by the learned potential PET-MAD-S 1.6, 4 runs (97 to 104 atoms): 266 to 599 s each on 16 vCPUs (AMD EPYC, Intel Xeon).", "r²SCAN response to a field in the DFT code, 2 runs (97 to 98 atoms): 33 to 38 s each on one H100.", "r²SCAN+rVV10 force constants in the DFT code, along moves proposed by the learned potential PET-MAD-S 1.6, 2 runs (97 to 98 atoms): 180 to 393 s each on 16 vCPUs (Intel Xeon)."]}